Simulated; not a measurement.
{"formula": "PbNi(SO4)2", "space_group": "C2/m", "property": "relaxed structure and formation energy", "method": {"name": "r²SCAN+U (U = 2.4 eV on Ni)", "program": "dft", "known_error": "On oxides and halides with a U in our tests, it missed measured formation enthalpies by 0.03 eV per atom and volumes by 1% on average. Its competing phases and elements may have used any of our builds. Put on one zero, their energies agreed within 0.13 meV per atom in nine of ten, but about one magnetic run in fifty ended in another state."}, "notes": ["A learned potential took the relaxation's first steps, and DFT finished it. No distortion of lower symmetry was looked for, except any that an order of spins or orbitals brings, so the crystal may be unstable against one.", "The values with spin–orbit coupling rest on a further run, with no atom moved and the spins started along c. All the others leave it out. In our tests on four compounds of Pb, formation energies lay 0.12 eV per atom below measured enthalpies on average without the coupling, and 0.03 below with it.", "The hull is built from a list of measured and predicted phases of these elements, in the same method. Most of those were relaxed by a learned potential and then loosely by DFT, which in a few left the potential's cell as it was.", "The energies of the metals with a U, and of O₂, F₂ and Cl₂, each have a shift that is fitted to measured formation enthalpies.", "A label such as O1 counts that element's sites, in the structure's order.", "The formation energy is relative to fcc Pb, Ni's fitted energy, orthorhombic S₈ and O₂'s fitted energy.", "Our list of phases has no other structure of this formula, so none was compared.", "Its gap is called direct or indirect in the zone of the magnetic cell, which is twice as large as the crystal's primitive cell and folds its bands.", "In our tests on oxides of divalent Mn or Ni, the gap in r²SCAN with a U was mostly too narrow, by up to 1.8 eV.", "With spin–orbit coupling a gap in r²SCAN+U is usually too narrow, so it needn't be nearer the real one than the gap without.", "r²SCAN+U can choose the wrong magnetic order, or give one to a crystal that really has none."], "values": {"formation_energy_eV_per_atom": -1.596, "energy_above_hull_meV_per_atom": 7, "band_gap_eV": 4.35, "gap_is_direct": false, "least_direct_gap_eV": 4.43, "density_g_per_cm3": 4.86, "volume_Å3_per_atom": 13.03, "magnetic_order": "antiferromagnetic", "kind_of_order_is_decided_in_this_method": true, "net_moment_μB_per_formula_unit": 0.0, "formation_energy_with_spin_orbit_eV_per_atom": -1.564, "band_gap_with_spin_orbit_eV": 4.14, "dimensions_of_bonding": 3, "is_polar": false, "nearest_neighbours_Å": {"S–O": 1.45, "Ni–O": 2.01, "Pb–O": 2.6}, "neighbours": {"Pb": "10 O (4 at 2.60, 2 at 2.64 and 4 at 3.12 Å)", "Ni": "6 O (2 at 2.01 and 4 at 2.08 Å) [NiO₆ octahedron, angles 84 to 96°]", "S": "4 O (1 at 1.45, 1 at 1.48 and 2 at 1.50 Å)", "O1": "1 S at 1.45 Å and 1 Ni at 2.01 Å (S–O–Ni 144°)", "O2": "1 S at 1.48 Å and 3 Pb (1 at 2.64 and 2 at 3.12 Å)", "O3": "1 S at 1.50 Å, 1 Ni at 2.08 Å (S–O–Ni 132°) and 1 Pb at 2.60 Å"}, "shortest_distances_of_other_pairs_Å": {"Pb–S": 3.47, "Pb–Ni": 3.71}, "lowest_mixture_of_other_formulas": [{"formula": "NiSO4", "space_group": "Cmcm", "share_of_atoms": 0.5, "formation_energy_eV_per_atom": -1.521, "structure_is_from": "the Materials Project"}, {"formula": "PbSO4", "space_group": "Pnma", "share_of_atoms": 0.5, "formation_energy_eV_per_atom": -1.686}], "energy_above_that_mixture_meV_per_atom": 7}, "structure": {"cell": {"a": 8.098, "b": 5.214, "c": 7.424, "beta": 94.11}, "sites": [["Pb", "2a", 0, 0, 0], ["Ni", "2c", 0, 0, 0.5], ["S", "4i", 0.3704, 0, 0.7145], ["O", "4i", 0.245, 0, 0.5648], ["O", "4i", 0.3049, 0, 0.8959], ["O", "8j", 0.0226, 0.2673, 0.2961]], "relaxed_in": "r²SCAN+U (U = 2.4 eV on Ni)", "before_relaxation": {"source": "a calculated one from the Alexandria database", "space_group": "C2/m", "cell": {"a": 8.28, "b": 5.239, "c": 7.525, "beta": 93.13}, "sites": [["Pb", "2a", 0, 0, 0], ["Ni", "2c", 0, 0, 0.5], ["S", "4i", 0.3644, 0, 0.7168], ["O", "4i", 0.24, 0, 0.5718], ["O", "4i", 0.3014, 0, 0.8988], ["O", "8j", 0.0303, 0.2667, 0.2964]]}}, "notes_on_the_results": {"notes": ["Through its 10 O, Pb shares edges with 6 Pb, 2 Ni and 4 S, and corners with 2 S. Through its 6 O, Ni shares edges with 2 Pb, and corners with 6 S. Through its 4 O, S shares edges with 2 Pb, and corners with 1 Pb and 3 Ni.", "The relaxed crystal is itself among the listed phases, one from Alexandria.", "Occupations of the d shells' natural orbitals, out of 1 for each spin, with U = 2.4 eV on Ni: Ni, majority 1.00 × 3, 0.99 × 2 and minority 1.00 × 3, 0.11 × 2."]}, "run_times": {"relaxation_and_ground_state": ["The learned potential PET-OMat, first guess at the structure, which DFT may not use (12 atoms): 7 s on 4 vCPUs (AMD EPYC).", "r²SCAN+U single point, 10 runs: from 7 s (12 atoms, 48 k-points, spin-polarised, light settings) to 16 s (12 atoms, 64 k-points, spin-polarised) on 4 vCPUs (AMD EPYC), summing to 1.8 min.", "r²SCAN+U single point, 2 runs (24 atoms, 24 k-points, spin-polarised, light settings): 8 s each on 16 vCPUs (AMD EPYC).", "r²SCAN+U relaxation, 3 runs (spin-polarised): from 9 s (12 atoms, 256 k-points, 2 steps) to 23 s (24 atoms, 128 k-points, 2 steps) on 16 vCPUs (AMD EPYC), summing to 46 s.", "r²SCAN+U single point with band energies, 4 runs (24 atoms, spin-polarised): from 10 s (24 k-points, bands at 14 k-points) to 44 s (128 k-points, bands at 146 k-points) on 16 vCPUs (AMD EPYC), summing to 1.7 min.", "r²SCAN+U+SOC single point with band energies, 2 runs (24 atoms, 24 k-points): 32 s (bands at 14 k-points) and 35 s (with a search for the band edges over many further k-points) on 16 vCPUs (AMD EPYC).", "Together these used 69 vCPU-minutes."]}}